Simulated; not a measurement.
{"formula": "Ca2Zn5Ga", "space_group": "Cmcm", "property": "optical response and colour of a metal", "method": {"name": "r²SCAN", "program": "dft", "known_error": "In our tests on 21 metals, its reflectance near 633 nm missed the measured one by 4 percentage points in the median, but by 19 to 28 in copper, TiN and AuAl₂, and in an earlier test by 38 in VN."}, "notes": ["The spectrum is that of independent particles, without local fields or spin–orbit coupling. The free electrons' damping isn't calculated, but taken as 0.1 eV. The transitions between bands are smeared by 0.1 eV, and their lifetimes, which would smooth peaks and dips, are left out.", "A reflectance is a flat surface's at normal incidence, and the colour is that of its mirror reflection in daylight. They and ε are means over polarisations. The film is free-standing and has that mean ε, and the sunlight is AM1.5G. The sphere is far smaller than the wavelength, and a value for a range is a mean over photon energy.", "The lowest plasmon is taken as the first energy at which ε₁ rises through zero with an ε₂ under 2, or under 5 if that zero is sharp. The strongest peak of energy loss can lie far higher. Over 8 eV ε₁ often grazes zero, so the plasmon can be many eV wide, and another zero could have counted. Its energy hasn't been tested against measurement."], "values": {"unscreened_plasma_energy_of_free_electrons_eV": 4.17, "least_unscreened_plasma_energy_over_polarisations_eV": 3.41, "polarisation_of_plasmon_and_onset": "along a", "lowest_plasmon_eV": 12.13, "interband_onset_eV": null, "reflectance_percent": {"450 nm": 58, "550 nm": 68, "633 nm": 70, "650 nm": 71}, "permittivity_at_633_nm": {"ε1": -12, "ε2": 14}, "interband_ε2": {"0.5 eV": 101, "0.75 eV": 70, "1 eV": 49, "1.25 eV": 31, "1.5 eV": 21, "2 eV": 14, "3 eV": 8.1, "5 eV": 4.7}, "plasmonic_quality_−ε1/ε2_at_633_nm": 0.82, "colour_CIELAB": {"L*": 86, "a*": -2, "b*": 8, "C*": 8}, "sunlight_absorbed_by_an_opaque_piece_percent": 29, "daylight_through_a_10_nm_film_percent": 29, "width_of_hyperbolic_range_eV": 0.0, "absorption_of_a_small_sphere_in_water_um2_per_um3": {"400 to 700 nm": 22, "700 to 1350 nm": 3.6}, "mean_interband_ε2_from_800_to_2500_nm": 50}, "structure": {"cell": {"a": 4.377, "b": 15.91, "c": 8.939}, "sites": [["Ca", "4a", 0, 0, 0], ["Ca", "4c", 0, 0.2011, 0.25], ["Zn", "4c", 0, 0.4, 0.25], ["Zn", "8f", 0, 0.1849, 0.6088], ["Zn", "8f", 0, 0.3478, 0.5192], ["Ga", "4c", 0, 0.5587, 0.25]], "relaxed_in": "r²SCAN", "starting_structure": "a calculated one from the Alexandria database"}, "ground_state": {"method": "r²SCAN", "program": "dft", "energy_above_hull_meV_per_atom": 34, "magnetic_order": "none"}, "notes_on_the_results": {"notes": ["The free electrons' plasma energy is 4.17 eV (4.8 along a, 3.4 along b and 4.2 along c). The plasmon is given for light polarised along a, where the crystal conducts best. With the transitions between bands, the lowest plasmon lies at 12.13 eV, where that polarisation's ε₁ rises through zero and ε₂, with the free electrons' part, is 0.51.", "For light polarised along a, the ε₂ of the transitions between bands is already over 1 at 0.3 eV, the lowest energy that is looked at, so no onset is given. A clear window, in which it stays under 1 just above the plasmon, is looked for only where the plasmon lies under 5 eV.", "At 633 nm, by axis, ε is −7.8 + 20i along a, −11 + 14i along b and −16 + 8.5i along c. Depending on the polarisation, it reflects 62% along a, 68% along b and 80% along c, a contrast of 18 points.", "The absorption of a small sphere of it in water has no strong, clear peak between 0.5 and 5 eV, but rises to 113 μm² per μm³ by 5 eV. The sphere's plasmon needs ε₁ near −3.5 and a small ε₂.", "From 2.99 eV to 3.20 eV, ε₁ is negative for one polarisation and positive for another. But to count as hyperbolic it has to be larger in size than ε₂ in both, and no such range is 0.05 eV wide. Within that stretch it comes nearest at 3.08 eV, where ε is −4.6 + 8.8i along a, −6.4 + 6.9i along b and 0.54 + 9.5i along c."]}, "run_times": {"this_property": ["r²SCAN single point with independent-particle optics (16 atoms, 240 k-points, 60-point k-mesh for the optics, 206 bands, k·p interpolation between the k-points): 69 s on 16 vCPUs (Intel Xeon)."]}}